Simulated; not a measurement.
{"formula": "Na2YbMoO4(PO4)", "space_group": "Ibca", "property": "electric field gradients and quadrupole couplings", "method": {"name": "r²SCAN", "program": "dft", "known_error": "In our tests on 74 crystals, none a known magnet or with a U, 83 quadrupole couplings lay typically 10% from the measured ones, but small ones can be far off, and in four salts with nearly degenerate d orbitals Fe's Mössbauer splittings were mostly 1.6 to 3 times too large."}, "notes": ["The gradients are for atoms at rest. Vzz is the tensor's principal value of largest size. A coupling is the size of eQVzz/h, for the isotope's tabulated quadrupole moment Q (Stone, IAEA, INDC(NDS)-0833, 2021). A site's number counts its element's sites in the structure's order.", "Spin–orbit coupling is left out, which can move the gradients at and beside Yb. In our tests it moved some heavy elements' by next to nothing, and Bi's in Bi₂Se₃ by over half.", "The gradients are those of the magnetic state, whose order, uneven filling of the orbitals or slight distortion can give a site a gradient or an asymmetry that the structure's symmetry forbids. Where it makes a site's atoms differ, the largest is given. An NQR line leaves out the hyperfine field of that order, which would split it.", "The remaining notes are on the crystal's structure and ground state.", "r²SCAN binds trivalent Yb too weakly, by about 0.6 eV for each Yb atom beyond its usual error, and divalent YbCl₂ by 0.4, in our tests against measurement. It also puts Yb's filled 4f levels too high, which narrows the gap of a compound of divalent Yb or closes it.", "Beside the open 4f shell of trivalent Ce, Eu or Yb, the gap in r²SCAN usually opens at the 4f levels, and was 4 to 8 times too narrow in our tests on five oxides.", "With spin–orbit coupling a gap in r²SCAN is usually too narrow, so it needn't be nearer the real one than the gap without.", "r²SCAN can choose the wrong magnetic order, or give one to a crystal that really has none."], "caution": "Some of these results are doubtful; see the notes after them.", "values": {"sites": {"Na": {"Vzz_1e21_V_per_m2": -1.58, "asymmetry": 0.52, "Vzz_axis": "towards a neighbouring O", "isotope": "23Na", "quadrupole_coupling_size_MHz": 3.97, "highest_NQR_line_MHz": 2.08}, "Yb": {"Vzz_1e21_V_per_m2": null}, "Mo": {"Vzz_1e21_V_per_m2": -4.47, "asymmetry": 0.79, "isotope": "95Mo", "quadrupole_coupling_size_MHz": 2.38, "highest_NQR_line_MHz": 0.65}, "P": {"Vzz_1e21_V_per_m2": 1.4, "asymmetry": 0.2}, "O1": {"Vzz_1e21_V_per_m2": 1.51, "asymmetry": 0.29, "isotope": "17O", "quadrupole_coupling_size_MHz": 0.936, "highest_NQR_line_MHz": 0.276}, "O2": {"Vzz_1e21_V_per_m2": 8.23, "asymmetry": 0.2, "isotope": "17O", "quadrupole_coupling_size_MHz": 5.09, "highest_NQR_line_MHz": 1.52}, "O3": {"Vzz_1e21_V_per_m2": -2.65, "asymmetry": 0.96, "isotope": "17O", "quadrupole_coupling_size_MHz": 1.64, "highest_NQR_line_MHz": 0.436}, "O4": {"Vzz_1e21_V_per_m2": 7.37, "asymmetry": 0.25, "isotope": "17O", "quadrupole_coupling_size_MHz": 4.56, "highest_NQR_line_MHz": 1.35}}}, "structure": {"cell": {"a": 6.806, "b": 12.002, "c": 17.918}, "sites": [["Na", "16f", 0.0085, 0.0577, 0.1535], ["Yb", "8d", 0.25, 0.3217, 0], ["Mo", "8e", 0, 0.25, 0.3231], ["P", "8d", 0.25, 0.0686, 0], ["O", "16f", 0.0422, 0.1302, 0.7694], ["O", "16f", 0.0737, 0.1487, 0.0079], ["O", "16f", 0.2116, 0.2256, 0.3797], ["O", "16f", 0.2375, 0.0078, 0.5684]], "relaxed_in": "r²SCAN", "starting_structure": "a calculated one from the Materials Project"}, "ground_state": {"method": "r²SCAN", "program": "dft", "energy_above_hull_meV_per_atom": 14, "magnetic_order": "ferromagnetic", "kind_of_order_is_decided_in_this_method": false}, "notes_on_the_results": {"notes": ["In 10²¹ V/m², Vzz comes out as +5.79 (asymmetry 0.96) at Yb. That isn't given as a value, since the f shell may be partly filled, and this calculation can't be relied on for which of its orbitals are filled.", "Where the asymmetry is near 1, Vzz's sign and axis say little.", "The remaining notes are on the crystal's structure and ground state.", "The magnetic order is undecided, since the lowest states are too close to rank with confidence.", "The ground state's band edges weren't searched for again with spin–orbit coupling, so its gap with that may be too wide."]}, "run_times": {"this_property": ["r²SCAN single point with electric field gradients (52 atoms, 72 k-points, spin-polarised): 2.5 min on 16 vCPUs (AMD EPYC)."]}}